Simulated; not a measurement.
{"formula": "C16H6S6", "space_group": "C2/c", "property": "Bader charges", "method": {"name": "r²SCAN+rVV10, with Bader's analysis of the density", "program": "our DFT code", "known_error": "In our tests on over 100 crystals, our DFT code's and VASP's mean charges of an element differed by 0.01 e in the median, and by about 0.3 e at most, in perchlorates, where our DFT code's match a calculation with all the electrons."}, "notes": ["Sites are numbered by element in the order of the structure's list, and are given only where an element's atoms differ by 0.05 e or more.", "A Bader charge is not an oxidation state: in a salt it's usually smaller, and in an alloy it also counts how the atoms share the space.", "Our own script averages the atoms' charges, and gives any maximum of the density on a bond between two like atoms of a non-metal or metalloid to those atoms."], "caution": "The crystal's structure or ground state is in some doubt; see the notes after the results.", "structure": {"cell": {"a": 33.444, "b": 3.841, "c": 11.04, "beta": 101.06}, "sites": [["C", "8f", 0.0354, 0.159, 0.4045], ["C", "8f", 0.0514, 0.3023, 0.5168], ["C", "8f", 0.0943, 0.3154, 0.5358], ["C", "8f", 0.1105, 0.1822, 0.4376], ["C", "8f", 0.1534, 0.2012, 0.4604], ["C", "8f", 0.1693, 0.3476, 0.5756], ["C", "8f", 0.212, 0.377, 0.6012], ["C", "8f", 0.229, 0.2531, 0.5052], ["H", "8f", 0.0036, 0.1131, 0.3661], ["H", "8f", 0.0332, 0.3953, 0.5812], ["H", "8f", 0.2296, 0.4899, 0.6846], ["S", "8f", 0.072, 0.04, 0.3216], ["S", "8f", 0.1316, 0.4602, 0.6565], ["S", "8f", 0.192, 0.0944, 0.3839]], "relaxed_in": "r²SCAN+rVV10", "starting_structure": "a measured one from the Crystallography Open Database"}, "values": {"mean_charges_e": {"C": -0.13, "H": 0.08, "S": 0.28}, "charges_of_unlike_sites_e": {"C1": -0.26, "C2": 0.03, "C3": -0.18, "C4": -0.17, "C5": -0.17, "C6": -0.17, "C7": 0.02, "C8": -0.17}, "mean_basin_volumes_Å3": {"C": 10.5, "H": 6.5, "S": 23.2}}, "ground_state": {"method": "r²SCAN+rVV10", "program": "our DFT code", "energy_above_hull_meV_per_atom": 229, "magnetic_order": "none"}, "notes_on_the_results": {"notes": ["The remaining notes are on the crystal's structure and ground state.", "In our tests on crystals of molecules, so narrow a gap in r²SCAN+rVV10 was typically 25 to 40% narrower than HSE06's, which may itself be too narrow."]}, "run_times": {"this_property": ["Our DFT code, r²SCAN+rVV10 single point with Bader charges (56 atoms, 60 k-points): 17 s on 16 vCPUs (AMD EPYC)."]}}